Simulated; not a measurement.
{"material": "amorphous SiO₂/largely crystalline HfO₂ with an oxide layer of 50% Ca and 50% La", "family": "dipole layers between amorphous silica and largely crystalline hafnia", "design": {"dopant": "Ca", "codopant": "La", "share": 50}, "added_cations_1e14_per_cm2": {"Ca": 3.63, "La": 3.63}, "method": "Learned potentials made this structure. NEP89 quenched the two films, and PET-MAD relaxed them, and then, with every mass set to 25 u, melted the middle of the stack at 5000 K, held it at 3200 K for 4.5 ps, cooled it to 1400 K in 9 ps and then to 100 K, and relaxed it. r²SCAN at 500 eV (PAW, Γ point, dipole correction) then relaxed it for up to 12 steps, towards 0.12 eV/Å. Atoms tagged 0 stayed where the potentials put them, and those tagged 2 moved as one body. The undoped stacks' and crystalline oxides' values were calculated beforehand in the DFT code, with the same PAW files. A threshold shift is the vacuum step of a blank, which is the same stack with a layer of HfO₂, less this stack's.", "check_against_measurements": "This method missed its check: for six elements, differences between mean shifts were 0.32 V off, where 0.25 was allowed and predicting no change gives 0.44. That supports a large change's direction, and not its size. The other quantities are unchecked. No measured shift was compared for Ca.", "limits": "There is no silicon channel, gate metal or fixed charge, and the layer was put at the interface by hand. The potentials have no explicit long-range electrostatics. PET-MAD's energies favour large dipoles more than r²SCAN's do, so it probably exaggerates differences between layers. The slab's free faces can set its gap. The melt's height is fixed by an assumed volume for each oxide, which the added thickness mostly repeats.", "note": "This is one small glass. Its step scatters from glass to glass by 0.6 to 1.2 V, depending on the layer, so only the mean of many is a prediction. A state's shares are as the DFT code divides it among the atoms, and another division would give other shares.", "zero_of_the_shifts": "The blank only adds HfO₂ to HfO₂, which should shift nothing, yet its vacuum step lies 0.26 ± 0.05 V from that of the stack with no layer, for an unknown cause. So the zero of these shifts is unsure by about that much, and those from the blank were mostly more negative than the measured ones.", "threshold_shift_of_all_cells_V": {"mean": -0.722, "standard_error": 0.076, "cells": 127, "mean_from_the_stack_with_no_layer": -0.454}, "r2SCAN": {"vacuum_step_hafnia_less_silica_eV": -0.574, "slab_gap_eV": 4.311, "highest_filled_state_shares": {"Si": 0.0, "O": 0.95, "Hf": 0.05, "La": 0.0, "Ca": 0.0}, "lowest_empty_state_shares": {"Si": 0.05, "O": 0.47, "Hf": 0.12, "La": 0.3, "Ca": 0.06}, "threshold_shift_V": -0.819, "largest_force_left_eV_per_angstrom": 0.1, "dopants": {"Ca": {"effective_coordination_number": 4.44, "oxygen_bond_angstrom": 2.3, "share_of_its_oxygens_on_Si": 0.81, "share_of_its_oxygens_on_Hf": 0.44}, "La": {"effective_coordination_number": 5.44, "oxygen_bond_angstrom": 2.44, "share_of_its_oxygens_on_Si": 0.27, "share_of_its_oxygens_on_Hf": 0.82}}, "Si_O_Si_bridges": 39, "oxygens_on_one_Si": 18, "O_O_bonds": 0}, "structure_from_the_learned_potentials": {"cell_angstrom": [10.5, 10.5, 29.0], "elements": "Si O O O O O O O O O Si Si O Si O O O O O Si O O Si Si Si O O Si O O O O O Si Si Si Si O O O Si O Si O O Si O Si O O O O O O O Si Si O O Si O Si Si O O Si O O O O O Si Hf Hf O Hf Hf O O O Hf O Hf O O O O O O O O O O O Hf Hf O O O O O O O O O O O Hf O O O Hf O Hf Hf O Hf O O Hf O Hf Hf O O Hf O O Hf O O Hf Hf O Hf O O O Hf O Hf O O Hf O La O O O O La O O O Ca La O Ca O Ca Ca La", "tags": "010010000000111110100001100110100011110101010110101010110010011000011110111212122212222222211122112221121221121212111212122211122111212111121221111111111111111111", "positions_angstrom": [[1.001, 0.464, 6.317], [0.675, 9.198, 10.041], [0.733, 9.462, 5.691], [10.414, 1.648, 5.976], [4.499, 9.546, 12.885], [9.079, 9.995, 8.655], [3.467, 5.588, 7.53], [7.79, 6.24, 5.329], [2.524, 7.428, 5.704], [0.857, 7.606, 7.642], [3.625, 1.691, 6.781], [9.263, 5.832, 5.912], [6.836, 1.246, 12.335], [6.942, 7.506, 11.008], [6.363, 3.812, 11.802], [9.797, 4.294, 11.649], [8.185, 6.533, 11.394], [1.061, 4.887, 7.879], [8.964, 10.231, 13.957], [0.24, 6.236, 8.272], [2.949, 3.075, 7.268], [9.174, 3.035, 8.009], [0.988, 7.881, 6.04], [9.187, 5.408, 10.686], [2.902, 1.748, 14.149], [4.939, 6.402, 5.381], [7.831, 2.153, 5.951], [1.754, 10.455, 16.237], [10.372, 6.211, 9.858], [4.55, 7.909, 7.461], [4.391, 10.369, 10.47], [6.599, 3.22, 8.009], [0.977, 0.293, 7.923], [2.572, 4.368, 8.142], [6.538, 2.343, 11.203], [0.057, 0.021, 9.258], [1.346, 9.059, 11.497], [7.429, 8.982, 10.522], [10.41, 6.859, 5.319], [0.223, 8.923, 12.634], [3.802, 6.824, 6.496], [7.82, 2.318, 10.189], [9.294, 2.764, 6.385], [8.073, 4.842, 9.61], [5.089, 1.95, 6.113], [10.104, 9.113, 14.103], [2.753, 4.066, 9.704], [7.906, 3.385, 8.986], [1.478, 2.429, 13.793], [3.947, 0.714, 8.014], [3.811, 1.549, 12.769], [9.305, 6.053, 7.536], [0.063, 1.271, 10.232], [6.349, 5.993, 7.491], [6.518, 9.063, 15.567], [6.869, 10.375, 16.437], [7.565, 9.588, 8.985], [6.233, 4.165, 5.554], [2.418, 7.869, 11.716], [6.339, 5.727, 5.884], [6.504, 0.295, 8.759], [5.007, 0.766, 9.269], [3.754, 0.113, 11.963], [2.498, 0.951, 5.869], [7.126, 8.416, 7.966], [6.422, 2.822, 6.422], [9.533, 4.225, 5.66], [0.685, 9.549, 15.317], [5.862, 6.995, 9.823], [5.243, 2.163, 10.135], [2.154, 10.453, 11.814], [5.906, 7.376, 8.196], [5.316, 0.064, 19.072], [8.549, 2.828, 19.645], [1.958, 6.096, 16.406], [8.737, 7.153, 23.252], [5.352, 3.328, 19.401], [1.733, 8.407, 21.667], [9.741, 5.813, 16.745], [1.736, 0.432, 21.862], [3.486, 9.819, 22.151], [5.235, 8.407, 21.669], [5.397, 7.447, 16.314], [10.489, 6.003, 23.675], [3.486, 3.196, 23.622], [8.736, 5.68, 21.866], [10.486, 8.443, 23.624], [5.234, 3.156, 21.666], [6.982, 3.195, 23.622], [6.985, 8.445, 23.627], [3.487, 0.756, 23.676], [1.329, 1.339, 16.916], [4.13, 1.762, 19.074], [9.924, 1.573, 19.314], [3.486, 4.568, 22.151], [10.486, 9.818, 22.154], [6.759, 1.788, 19.535], [4.167, 7.386, 14.8], [10.486, 3.194, 23.62], [6.985, 0.756, 23.681], [1.736, 3.158, 21.666], [6.871, 9.589, 20.054], [9.386, 3.566, 15.261], [3.486, 6.005, 23.678], [5.36, 8.708, 18.011], [8.735, 8.407, 21.669], [5.238, 0.432, 21.862], [8.76, 9.149, 19.156], [6.882, 4.541, 20.072], [5.235, 5.682, 21.863], [0.985, 6.76, 18.787], [6.985, 9.818, 22.156], [2.843, 0.352, 15.04], [1.737, 7.152, 23.249], [5.583, 2.431, 15.89], [9.807, 8.366, 17.683], [4.017, 7.506, 12.853], [8.735, 0.431, 21.867], [2.036, 9.248, 17.369], [5.236, 1.903, 23.25], [3.75, 4.52, 19.888], [8.736, 1.903, 23.251], [5.235, 7.153, 23.252], [6.984, 6.006, 23.676], [6.028, 3.585, 17.38], [1.929, 8.613, 19.442], [5.509, 0.654, 17.057], [10.486, 0.755, 23.676], [1.737, 1.904, 23.249], [8.573, 4.125, 18.091], [0.11, 9.502, 20.005], [2.786, 5.682, 18.338], [6.984, 4.569, 22.151], [10.202, 4.42, 20.044], [10.487, 4.568, 22.15], [7.114, 1.077, 15.315], [4.656, 6.08, 17.623], [6.856, 6.188, 15.714], [0.453, 7.506, 16.392], [1.738, 5.682, 21.859], [9.615, 5.878, 18.801], [3.482, 8.446, 23.621], [8.735, 3.157, 21.667], [7.975, 4.61, 16.262], [6.824, 3.578, 14.79], [1.661, 2.048, 19.337], [6.158, 7.616, 12.412], [8.149, 7.167, 19.243], [1.843, 3.912, 18.015], [3.761, 2.775, 15.119], [8.674, 2.091, 13.69], [3.473, 9.878, 19.959], [9.826, 7.64, 14.713], [7.896, 10.236, 17.64], [6.758, 9.723, 13.361], [5.713, 7.049, 19.703], [4.341, 5.66, 12.392], [4.745, 4.706, 10.475], [3.309, 7.202, 19.622], [1.109, 2.932, 11.128], [6.33, 5.347, 13.407], [1.127, 3.835, 15.885]]}, "structure_after_r2SCAN": {"cell_angstrom": [10.5, 10.5, 29.0], "elements": "Si O O O O O O O O O Si Si O Si O O O O O Si O O Si Si Si O O Si O O O O O Si Si Si Si O O O Si O Si O O Si O Si O O O O O O O Si Si O O Si O Si Si O O Si O O O O O Si Hf Hf O Hf Hf O O O Hf O Hf O O O O O O O O O O O Hf Hf O O O O O O O O O O O Hf O O O Hf O Hf Hf O Hf O O Hf O Hf Hf O O Hf O O Hf O O Hf Hf O Hf O O O Hf O Hf O O Hf O La O O O O La O O O Ca La O Ca O Ca Ca La", "tags": "010010000000111110100001100110100011110101010110101010110010011000011110111212122212222222211122112221121221121212111212122211122111212111121221111111111111111111", "positions_angstrom": [[1.001, 0.464, 6.317], [0.654, 9.207, 9.966], [0.733, 9.462, 5.691], [10.414, 1.648, 5.976], [4.403, 9.607, 12.874], [9.079, 9.995, 8.655], [3.467, 5.588, 7.53], [7.79, 6.24, 5.329], [2.524, 7.428, 5.704], [0.857, 7.606, 7.642], [3.625, 1.691, 6.781], [9.263, 5.832, 5.912], [6.654, 1.308, 12.267], [6.921, 7.535, 11.001], [6.303, 3.886, 11.707], [9.731, 4.299, 11.653], [8.154, 6.553, 11.373], [1.061, 4.887, 7.879], [8.845, 10.424, 13.737], [0.24, 6.236, 8.272], [2.949, 3.075, 7.268], [9.174, 3.035, 8.009], [0.988, 7.881, 6.04], [9.158, 5.424, 10.679], [2.766, 1.892, 14.001], [4.939, 6.402, 5.381], [7.831, 2.153, 5.951], [1.546, 10.669, 16.085], [10.363, 6.206, 9.858], [4.55, 7.909, 7.461], [4.416, 10.382, 10.463], [6.599, 3.22, 8.009], [0.977, 0.293, 7.923], [2.572, 4.368, 8.142], [6.438, 2.402, 11.138], [0.038, 0.045, 9.241], [1.298, 9.116, 11.426], [7.425, 9.001, 10.518], [10.41, 6.859, 5.319], [0.145, 9.05, 12.526], [3.802, 6.824, 6.496], [7.78, 2.338, 10.199], [9.294, 2.764, 6.385], [8.073, 4.853, 9.583], [5.089, 1.95, 6.113], [9.954, 9.294, 13.946], [2.738, 4.074, 9.7], [7.906, 3.385, 8.986], [1.369, 2.574, 13.559], [3.947, 0.714, 8.014], [3.729, 1.634, 12.668], [9.305, 6.053, 7.536], [0.027, 1.303, 10.197], [6.349, 5.993, 7.491], [6.351, 9.217, 15.452], [6.674, 10.557, 16.294], [7.565, 9.588, 8.985], [6.233, 4.165, 5.554], [2.323, 7.899, 11.658], [6.339, 5.727, 5.884], [6.504, 0.295, 8.759], [5.008, 0.77, 9.252], [3.709, 0.172, 11.918], [2.498, 0.951, 5.869], [7.126, 8.416, 7.966], [6.422, 2.822, 6.422], [9.533, 4.225, 5.66], [0.493, 9.741, 15.174], [5.85, 7.014, 9.814], [5.184, 2.208, 10.048], [2.121, 10.505, 11.7], [5.906, 7.376, 8.196], [5.043, 0.272, 18.894], [8.279, 3.062, 19.482], [1.766, 6.356, 16.224], [8.45, 7.4, 23.075], [5.08, 3.551, 19.218], [1.446, 8.654, 21.49], [9.544, 6.013, 16.554], [1.45, 0.679, 21.685], [3.199, 10.066, 21.974], [4.949, 8.654, 21.492], [5.243, 7.6, 16.187], [10.202, 6.25, 23.498], [3.199, 3.443, 23.445], [8.449, 5.927, 21.688], [10.199, 8.69, 23.447], [4.948, 3.403, 21.489], [6.695, 3.442, 23.444], [6.698, 8.692, 23.45], [3.2, 1.003, 23.499], [1.106, 1.576, 16.694], [3.874, 1.983, 18.852], [9.682, 1.85, 19.148], [3.199, 4.815, 21.974], [10.199, 10.064, 21.976], [6.491, 2.031, 19.38], [4.024, 7.417, 14.686], [10.2, 3.441, 23.443], [6.698, 1.002, 23.503], [1.45, 3.404, 21.489], [6.6, 9.815, 19.88], [9.274, 3.755, 15.085], [3.2, 6.252, 23.501], [5.111, 8.914, 17.841], [8.448, 8.654, 21.492], [4.951, 0.678, 21.684], [8.495, 9.348, 19.016], [6.595, 4.782, 19.893], [4.948, 5.929, 21.685], [0.738, 6.99, 18.568], [6.699, 10.065, 21.978], [2.666, 0.512, 14.9], [1.451, 7.399, 23.072], [5.42, 2.596, 15.722], [9.537, 8.54, 17.542], [3.938, 7.571, 12.755], [8.448, 0.678, 21.689], [1.791, 9.485, 17.232], [4.95, 2.15, 23.072], [3.458, 4.729, 19.716], [8.449, 2.15, 23.074], [4.949, 7.4, 23.074], [6.698, 6.253, 23.498], [5.791, 3.749, 17.204], [1.656, 8.836, 19.294], [5.302, 0.834, 16.877], [10.2, 1.002, 23.499], [1.45, 2.151, 23.072], [8.324, 4.365, 17.932], [-0.167, 9.742, 19.833], [2.557, 5.919, 18.168], [6.698, 4.816, 21.974], [9.935, 4.683, 19.871], [10.2, 4.815, 21.973], [6.953, 1.226, 15.164], [4.459, 6.264, 17.502], [6.685, 6.34, 15.566], [0.231, 7.73, 16.263], [1.452, 5.929, 21.682], [9.362, 6.11, 18.61], [3.195, 8.693, 23.444], [8.448, 3.404, 21.49], [7.844, 4.788, 16.083], [6.703, 3.716, 14.644], [1.416, 2.313, 19.157], [6.096, 7.676, 12.37], [7.876, 7.371, 19.072], [1.606, 4.156, 17.794], [3.59, 2.954, 14.953], [8.55, 2.277, 13.523], [3.187, 10.116, 19.784], [9.603, 7.845, 14.559], [7.694, 10.459, 17.503], [6.674, 9.817, 13.278], [5.459, 7.262, 19.562], [4.26, 5.737, 12.249], [4.721, 4.782, 10.363], [3.044, 7.43, 19.453], [1.092, 2.953, 11.129], [6.185, 5.439, 13.324], [1.012, 4.085, 15.642]]}, "run_times": ["melt and quench of 2 cells with the learned potential PET-MAD, 64 runs (162 atoms): 2,109 to 5,651 s each on 4 vCPUs (AMD EPYC, Intel Xeon).", "r²SCAN relaxation, 128 runs (162 atoms): 99 to 1,797 s each on 16 vCPUs (AMD EPYC, Intel Xeon).", "HSE06 single point, 4 runs (162 atoms): 420 to 709 s each on 16 vCPUs (AMD EPYC)."]}